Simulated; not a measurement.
{"subject": "Segregation of P to the coincidence interface of Rh(111) with Al-terminated α-Al2O3(0001)", "series": ["Guests at the coincidence interface of Rh(111) with Al-terminated α-Al2O3(0001), in which the guest changes", "P at the interfaces of Rh (fcc), in which the other material or the faces that meet changes"], "method": "Plane-wave PAW r²SCAN, at a cutoff of 540 eV, with no spin–orbit coupling, zero-point energy or entropy. The periodic cell has 164 sites and one guest for every 0.75 nm² of the interface, 9.3 Å from its images. Its size is fixed, and its second interface, whose atoms are held, is 15.2 Å away across the Rh. The learned potential PET-MAD proposed forms at the interface from 46 starts. r²SCAN relaxed 5 of those forms, mostly the likeliest to be lowest. The perfect crystal, in a cell of 108 sites, was searched likewise. The starts had the guest both on sites and in holes, and an atom that it replaces goes to the perfect crystal. A guest beside a vacancy wasn't tried, and a large one may lie lower there. Nor was it tried on the sites of the Al2O3 or inside that, where it may lie lower. Relaxations ran to 0.015 eV/Å, looser than the program's default, on 6 k-points with a Gaussian smearing of 0.25 eV. Each energy is a single point on 33 k-points, at a smearing of 0.15 eV, with a search for lower electronic states, extrapolated to no smearing. In those the program solves a few k-points and interpolates to the rest, which isn't its default, and the search's trials take a coarser mesh. The other cells' meshes are about as dense. The other methods are such single points on r²SCAN's lowest structures, scaled to their own volume of Rh: PBEsol (510 eV, lengths × 0.9943) and RPBE (510 eV, lengths × 1.0142). Neighbours are an element's atoms up to 1.25 times as far as its nearest. A segregation energy is a form's energy less that of the guest's lowest form in the perfect crystal, so a negative one means that the interface binds it. Whether the guest would dissolve or precipitate isn't tested.", "known_errors": "In our tests on 6 cases at interfaces, twice the area moved the lowest segregation energy by 0.04 eV on average (8% of the mean size, and at most 0.11 eV), and the change in the work of separation by 0.07 eV on average (8% of the mean size, and at most 0.18 eV). Harder searches on other potentials found a form over 0.05 eV lower, in the bulk or at the interface, in none of 20 random cases, and on the faces in 4 of 20. None of those tests had a compound wire or SiO2. ", "lab_check": "Too few measurements could be compared to pass or fail our segregation energies at interfaces. Against the only one, a loosely measured enthalpy at Al's interface with Al₂O₃, r²SCAN bound the guest too weakly, by 57% of the measured size.", "clean_interface": {"method": "r²SCAN", "surface_cells_of_wire_and_partner": [3, 1], "angle_between_their_shortest_lattice_vectors_deg": 30.0, "wire_strain_percent": 0, "partner_principal_strains_percent": [-2.2, -2.2], "wire_thickness_A": 15.2, "partner_thickness_A": 9.7, "wire_atoms_in_a_full_layer": 12, "wire_atoms_added_at_the_interface": 0, "wires_outer_layers": [{"atoms": 12, "spacing_from_the_partners_first_layer_A": 1.94}], "pairs_across_the_interface": {"Rh-Al": {"shortest_A": 2.54, "within_3.16_A": {"pairs_per_nm2": 16.0, "mean_A": 2.54}}, "Rh-O": {"shortest_A": 2.33, "within_2.5_A": {"pairs_per_nm2": 16.0, "mean_A": 2.33}}}, "work_of_separation_J_m2": 1.43, "work_of_parting_one_layer_within_the_wire_J_m2": 4.7, "found_by": "learned potentials' searches over translations and the number of the wire's atoms, with the lowest forms relaxed in r²SCAN. The orientation and termination were chosen, and the interface was kept sharp.", "works_between_the_materials": "They're of this form in a slab with the oxide's far face bare, since a second interface raises them."}, "doubts": ["Some of these results are doubtful; see the notes after them."], "in_the_perfect_crystal": [{"form": "in place of Rh", "r²SCAN": {"site_without_the_guest": {"neighbours": "12 Rh at a mean 2.69 Å", "Voronoi_volume_A3": 13.7}, "guest_to_neighbours_A": {"Rh": [2.5, 2.52, 2.52, 2.54, 2.65, 2.65, 2.69, 2.69, 2.81, 2.82, 2.83, 2.85]}, "guest_Voronoi_volume_A3": 13.4, "largest_move_of_the_host_A": 0.03, "guest_Bader_charge_e": -0.08}}, {"form": "interstitial", "r²SCAN": {"nearest_site_of_the_clean_cell_A": 1.9, "guest_to_neighbours_A": {"Rh": [2.15, 2.15, 2.15, 2.15, 2.15, 2.15]}, "guest_Voronoi_volume_A3": 9.9, "largest_move_of_the_host_A": 0.25, "guest_Bader_charge_e": 0.57, "above_the_lowest_eV": 1.03}}], "at_the_interface": [{"form": "in place of Rh, 1.0 Å from the plane (the tightest site)", "such_places_per_nm2": 15.99, "r²SCAN": {"site_without_the_guest": {"neighbours": "1 O at a mean 2.33 Å, 1 Al at a mean 2.54 Å and 9 Rh at a mean 2.69 Å", "Voronoi_volume_A3": 13.5}, "guest_off_that_site_A": 0.43, "guest_to_neighbours_A": {"Rh": [2.33, 2.34, 2.46, 2.49, 2.5, 2.57, 2.57], "O": [2.87], "Al": [2.88]}, "guest_Voronoi_volume_A3": 13.0, "largest_move_of_the_host_A": 0.12, "guest_Bader_charge_e": -0.05, "segregation_energy_eV": -0.85}}, {"form": "in place of Rh, 3.1 Å from the plane", "such_places_per_nm2": 5.33, "r²SCAN": {"site_without_the_guest": {"neighbours": "12 Rh at a mean 2.68 Å", "Voronoi_volume_A3": 13.5}, "guest_to_neighbours_A": {"Rh": [2.41, 2.44, 2.48, 2.54, 2.54, 2.6, 2.72, 2.74, 2.82, 2.87, 2.89, 2.93]}, "guest_Voronoi_volume_A3": 13.1, "largest_move_of_the_host_A": 0.07, "guest_Bader_charge_e": 0.0, "segregation_energy_eV": -0.37}}, {"form": "in place of Rh, 3.2 Å from the plane", "such_places_per_nm2": 5.33, "r²SCAN": {"site_without_the_guest": {"neighbours": "12 Rh at a mean 2.68 Å", "Voronoi_volume_A3": 13.5}, "guest_to_neighbours_A": {"Rh": [2.44, 2.47, 2.49, 2.53, 2.59, 2.6, 2.64, 2.75, 2.81, 2.83, 2.88, 2.9]}, "guest_Voronoi_volume_A3": 13.1, "largest_move_of_the_host_A": 0.07, "guest_Bader_charge_e": -0.01, "segregation_energy_eV": -0.33}}, {"form": "in place of Rh, 3.1 Å from the plane (the roomiest site)", "such_places_per_nm2": 5.33, "r²SCAN": {"site_without_the_guest": {"neighbours": "12 Rh at a mean 2.70 Å", "Voronoi_volume_A3": 13.8}, "guest_off_that_site_A": 0.42, "guest_to_neighbours_A": {"Rh": [2.38, 2.4, 2.4, 2.66, 2.66, 2.69, 2.69, 2.71, 2.72]}, "guest_Voronoi_volume_A3": 13.4, "largest_move_of_the_host_A": 0.06, "guest_Bader_charge_e": 0.0, "segregation_energy_eV": -0.17}}, {"form": "interstitial, 2.0 Å from the plane", "such_places_per_nm2": 15.99, "r²SCAN": {"nearest_site_of_the_clean_cell_A": 1.8, "guest_to_neighbours_A": {"Rh": [2.13, 2.14, 2.14, 2.17, 2.17, 2.18]}, "guest_Voronoi_volume_A3": 10.0, "largest_move_of_the_host_A": 0.33, "guest_Bader_charge_e": 0.58, "segregation_energy_eV": 0.94}}], "lowest_form": {"segregation_energy_eV": {"r²SCAN": -0.85, "PBEsol": -0.88, "RPBE": -0.89}, "agreement": "The methods agree on the sign. In r²SCAN, PBEsol and RPBE the interface binds the guest. They span 0.04 eV, or 4% of the largest."}, "structure": {"about": "The lowest form at the interface, relaxed in r²SCAN, in Å, from the guest outwards. The interface is normal to z.", "cell": [[8.062, 4.655, 0.0], [-8.062, 4.655, 0.0], [0.0, 0.0, 24.9]], "atoms": "P 0.00 0.00 0.00; Rh 1.16 0.90 -1.81; Rh -0.20 -1.46 -1.81; Rh -1.53 0.88 -1.71; Rh 1.07 -2.21 0.43; Rh 2.45 0.17 0.43; Rh 1.00 2.32 0.44; Rh -1.52 -2.03 0.44; O -0.12 0.01 2.87; Al -1.48 0.84 2.32; Rh -1.57 2.52 0.43; Rh -2.98 0.09 0.43; Rh 2.51 -1.45 -1.76; Rh -2.90 -1.44 -1.75; Rh -0.20 3.22 -1.77; O 1.03 -2.25 2.75; Al 2.49 -1.44 2.39; O 2.52 0.23 2.76; O -1.50 -2.10 2.74; O 1.03 2.39 2.75; O -1.50 2.52 2.73; Al 1.15 0.88 3.75; O -2.98 0.08 2.73; Rh 1.16 -0.67 -3.97; Al -0.19 -1.43 4.01; Rh -0.19 1.66 -3.95; Rh -1.54 -0.67 -3.95; Rh 1.14 -3.77 -1.77; Rh 3.84 0.89 -1.78; Rh 2.49 3.21 -1.75; Rh -1.53 -3.77 -1.75; Rh 3.88 -2.24 0.41; Rh 3.90 2.39 0.41; Rh -0.12 -4.58 0.41; Rh -4.23 0.89 -1.78; Al 2.48 3.20 2.34; Al -1.53 -3.76 2.34; Al -2.88 -1.44 3.72; Rh 2.52 1.67 -3.99; Rh -0.19 -3.02 -3.99; O 1.17 -0.57 4.95; Rh 5.10 0.08 0.42; Al -0.19 3.20 3.98; Rh -2.89 1.67 -3.96; O -0.10 1.62 4.95; O -1.64 -0.73 4.94; O 3.92 -2.31 2.74; O 3.92 2.35 2.74; Al 1.15 -3.77 3.72; Rh 2.49 -2.99 -3.95; Rh 3.84 -0.66 -3.95; Al 3.84 0.88 3.98; Rh -5.59 0.20 0.43; Rh 5.18 -1.44 -1.77; O 2.42 1.62 4.91; Rh 1.15 3.98 -3.94; Rh -2.87 -2.99 -3.94; O 5.07 0.07 2.73; O -0.11 -3.05 4.91; Rh -4.22 -0.66 -3.94; Al -4.21 0.88 3.97; O -2.87 1.75 4.91; Al -1.53 0.88 5.85; Rh -0.19 0.11 -6.15; O -5.53 0.22 2.74; O 2.41 -3.04 4.90; O 3.93 -0.73 4.90; O -2.87 -2.90 4.90; O -4.14 -0.72 4.90; Al 1.16 0.88 6.34; Al 2.51 -1.45 5.85; Al 5.19 -1.45 3.71; Rh 2.50 0.11 -6.16; Rh 1.15 -2.22 -6.16; Rh 1.15 2.44 -6.15; Rh -1.54 -2.22 -6.15; Rh -1.54 2.44 -6.15; Rh -2.88 0.11 -6.15; Al -2.87 -1.44 6.33; O -0.29 0.14 7.13; Al 1.15 -3.77 6.33; O 1.24 -2.15 7.12; O 2.52 0.00 7.13; Rh 3.84 -2.22 -6.15; O -1.51 -2.33 7.12; O -1.51 2.33 7.12; Rh 6.52 -0.67 -3.94; O -2.79 0.18 7.12; O 1.24 2.51 7.12; Rh -4.22 -2.22 -6.16; Rh 5.18 0.11 -6.15; O 6.44 -0.71 4.90; Al -5.56 -1.44 5.85; Rh -5.57 0.11 -6.15; Al -0.19 -1.45 8.18; Al 5.19 -1.45 6.32; O 3.74 -2.18 7.12; O 7.95 0.02 2.74; O 3.75 2.47 7.12; Rh 1.15 0.88 -8.34; O -6.90 -0.57 4.91; Rh -0.19 -1.44 -8.36; Rh -1.53 0.88 -8.36; Al -1.53 0.88 8.43; Al -0.19 3.21 8.17; Al 6.53 0.88 5.84; Rh 2.50 -1.44 -8.36; O 5.27 0.18 7.11; Al 2.50 -1.44 8.43; Rh -2.88 -1.44 -8.34; Rh -0.19 3.21 -8.36; O -5.54 0.00 7.11; Al 3.85 0.88 8.17; Rh 1.15 -3.77 -8.34; Al -4.22 0.88 8.17; Rh 3.84 0.88 -8.37; Rh 2.50 3.21 -8.36; Al 2.50 3.21 8.42; O 1.12 -0.73 9.29; Rh -4.22 0.88 -8.36; O -1.45 -0.67 9.29; O -0.22 1.72 9.29; O -0.22 -2.93 9.29; O 2.58 1.66 9.29; O -2.91 1.59 9.29; Rh 5.18 -1.44 -8.34; Rh 7.87 0.10 -6.16; Al 1.16 0.88 9.89; O 3.81 -0.60 9.29; O 2.58 -3.00 9.29; O 1.12 3.92 9.29; O -4.25 -0.60 9.29; Al -2.87 -1.44 9.89; O 7.77 0.14 7.12; Rh 1.16 -0.66 -10.53; Rh 6.53 0.88 -8.36; Al 1.16 -3.77 9.89; Rh -0.18 1.65 -10.53; Rh -1.55 -0.67 -10.53; Al 6.53 0.88 8.42; O 5.15 1.59 9.29; Rh 2.48 1.65 -10.53; Rh -0.18 -3.00 -10.53; Rh -2.87 1.67 -10.53; Rh 2.49 -3.00 -10.53; Rh 3.85 -0.68 -10.53; Al 5.19 -1.44 9.89; Rh -2.88 -2.98 -10.53; Rh -4.21 -0.68 -10.53; O 6.61 -0.67 9.29; Rh -0.20 0.10 12.21; Rh 6.52 -0.67 -10.53; Rh 1.16 -2.21 12.21; Rh 2.51 0.10 12.21; Rh -1.52 -2.22 12.21; Rh 1.16 2.45 12.21; Rh -1.52 2.43 12.21; Rh -2.88 0.12 12.21; Rh -6.91 -0.66 -10.53; Rh 3.84 -2.23 12.21; Rh 3.84 2.43 12.21; Rh 5.19 0.12 12.21; Rh -5.55 0.10 12.21; Rh 7.87 0.10 12.21"}, "notes_on_the_results": {"doubts": ["In r²SCAN, at the interface, the cell without the guest is magnetic, which may be an artefact."]}, "run_times": ["relaxations with the learned potential PET-MAD, which propose the guest's sites, 2 runs (108 to 164 atoms): 115 to 369 s each on 16 vCPUs (AMD EPYC).", "r²SCAN relaxation, 10 runs (108 to 165 atoms): 141 to 1,537 s each on 8 vCPUs (AMD EPYC, Intel Xeon).", "r²SCAN single point, with a search for lower electronic states, in the DFT code, 2 runs (108 to 164 atoms): 40 to 104 s each on one H100.", "r²SCAN single point, with a search for lower electronic states, in the DFT code, 2 runs (108 to 109 atoms): 515 to 634 s each on 16 vCPUs (AMD EPYC).", "PBEsol stresses of the perfect crystal, for its lattice, in the DFT code (1 atoms): 6 s on 16 vCPUs (AMD EPYC).", "PBEsol single point, with a search for lower electronic states, in the DFT code (108 atoms): 161 s on 16 vCPUs (Intel Xeon).", "PBEsol single point, with a search for lower electronic states, in the DFT code, 3 runs (108 to 164 atoms): 31 to 33 s each on one H200.", "RPBE stresses of the perfect crystal, for its lattice, in the DFT code (1 atoms): 5 s on 16 vCPUs (AMD EPYC).", "RPBE single point, with a search for lower electronic states, in the DFT code (108 atoms): 293 s on 16 vCPUs (Intel Xeon).", "RPBE single point, with a search for lower electronic states, in the DFT code, 2 runs (108 to 164 atoms): 22 to 42 s each on one H100.", "r²SCAN single point, with a search for lower electronic states, in the DFT code, 5 runs (164 to 165 atoms): 1,083 to 1,681 s each on 32 vCPUs (AMD EPYC).", "RPBE single point, with a search for lower electronic states, in the DFT code (164 atoms): 34 s on one H200."]}